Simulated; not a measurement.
{"formula": "Mg2Al3Si2", "space_group": "C2/m", "property": "relaxed structure and formation energy", "method": {"name": "r²SCAN", "program": "dft", "known_error": "On alloys and other crystals with few anions or none in our tests, it missed measured formation enthalpies by 0.05 eV per atom and volumes by 1.5% on average. Its competing phases and elements may have used any of our builds. Put on one zero, their energies agreed within 0.13 meV per atom in nine of ten, but about one magnetic run in fifty ended in another state."}, "notes": ["A learned potential took the relaxation's first steps, and DFT finished it. No distortion of lower symmetry was looked for, except any that an order of spins or orbitals brings, so the crystal may be unstable against one.", "The hull is built from a list of measured and predicted phases of these elements, in the same method. Most of those were relaxed by a learned potential and then loosely by DFT, which in a few left the potential's cell as it was.", "The states at the Fermi level are averaged over about 0.1 eV.", "A label such as Al1 counts that element's sites, in the structure's order.", "The formation energy is relative to hcp Mg, fcc Al and diamond Si.", "Our list of phases has no other structure of this formula, so none was compared."], "structure": {"cell": {"a": 9.669, "b": 3.963, "c": 6.53, "beta": 100.43}, "sites": [["Mg", "4i", 0.3714, 0, 0.6679], ["Al", "2a", 0, 0, 0], ["Al", "4i", 0.3149, 0, 0.1245], ["Si", "4i", 0.0901, 0, 0.6453]], "relaxed_in": "r²SCAN", "before_relaxation": {"source": "a calculated one from the Alexandria database", "space_group": "C2/m", "cell": {"a": 9.543, "b": 4.047, "c": 6.627, "beta": 100.5}, "sites": [["Mg", "4i", 0.3731, 0, 0.662], ["Al", "2a", 0, 0, 0], ["Al", "4i", 0.3153, 0, 0.1225], ["Si", "4i", 0.0901, 0, 0.6471]]}}, "values": {"formation_energy_eV_per_atom": 0.047, "energy_above_hull_meV_per_atom": 134, "cohesive_energy_eV_per_atom": 3.31, "band_gap_eV": 0.0, "states_at_fermi_level_per_eV_per_atom": 0.3, "unenhanced_sommerfeld_coefficient_mJ_per_K2_per_mol_of_atoms": 0.72, "density_g_per_cm3": 2.51, "volume_Å3_per_atom": 17.58, "magnetic_order": "none", "dimensions_of_bonding": 3, "is_polar": false, "nearest_neighbours_Å": {"Si–Si": 2.33, "Al–Si": 2.56, "Mg–Si": 2.7}, "neighbours": {"Mg": "5 Si (1 at 2.70 and 4 at 2.92 Å) and 6 Al at 3.03 to 3.15 Å", "Al1": "2 Si at 2.62 Å (180° apart), 6 Al (4 at 2.88 and 2 at 3.01 Å) and 4 Mg at 3.03 Å", "Al2": "2 Si at 2.56 Å, 5 Al (2 at 2.72, 2 at 2.88 and 1 at 3.01 Å) and 4 Mg (1 at 3.09, 1 at 3.13 and 2 at 3.15 Å)", "Si": "1 Si at 2.33 Å, 3 Al (2 at 2.56 and 1 at 2.62 Å) and 5 Mg (1 at 2.70 and 4 at 2.92 Å)"}, "shortest_distances_of_other_pairs_Å": {"Mg–Mg": 3.52}, "lowest_mixture_of_other_formulas": [{"formula": "Mg2Si", "space_group": "Fm-3m", "share_of_atoms": 0.429, "formation_energy_eV_per_atom": -0.204, "structure_is_from": "the Materials Project"}, {"formula": "Al", "share_of_atoms": 0.429}, {"formula": "Si", "share_of_atoms": 0.143}], "energy_above_that_mixture_meV_per_atom": 134}, "notes_on_the_results": {"notes": ["No moments survive from a start with parallel spins."]}, "run_times": {"relaxation_and_ground_state": ["The learned potential PET-MAD, first guess at the structure, which DFT may not use (7 atoms): 12 s on 4 vCPUs (AMD EPYC).", "r²SCAN single point, 3 runs (7 atoms): from 6 s (288 k-points, light settings) to 10 s (288 k-points, spin-polarised, light settings) on 4 vCPUs, summing to 24 s.", "r²SCAN single point (7 atoms, 784 k-points): 5 s on 16 vCPUs (AMD EPYC).", "r²SCAN relaxation, 2 runs (7 atoms): 8 s (320 k-points, 10 steps) and 10 s (784 k-points, 5 steps) on 16 vCPUs (AMD EPYC).", "r²SCAN single point with band energies (7 atoms, 400 k-points, bands at 465 k-points): 6 s on 16 vCPUs (AMD EPYC).", "Together these used 10 vCPU-minutes."]}}